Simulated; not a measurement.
{"formula": "Ba8IrF2", "space_group": "C2/m", "property": "electric field gradients and quadrupole couplings", "method": {"name": "r²SCAN+rVV10", "program": "dft", "known_error": "These runs use the DFT code's usual PAW data, as the ground state did."}, "notes": ["The gradients are for atoms at rest. Vzz is the tensor's principal value of largest size. A coupling is the size of eQVzz/h, for the isotope's tabulated quadrupole moment Q (Stone, IAEA, INDC(NDS)-0833, 2021). A site's number counts its element's sites in the structure's order.", "Spin–orbit coupling is left out, which can move the gradients at and beside Ir. In our tests it moved some heavy elements' by next to nothing, and Bi's in Bi₂Se₃ by over half.", "The gradients are those of the magnetic state, whose order, uneven filling of the orbitals or slight distortion can give a site a gradient or an asymmetry that the structure's symmetry forbids. Where it makes a site's atoms differ, the largest is given. An NQR line leaves out the hyperfine field of that order, which would split it.", "The remaining notes are on the crystal's structure and ground state.", "r²SCAN+rVV10 can give a metal moments that are too large, or that the real one lacks, and can choose the wrong order."], "caution": "Some of these results are doubtful; see the notes after them.", "values": {"sites": {"Ba1": {"Vzz_1e21_V_per_m2": -7.26, "asymmetry": 0.21, "isotope": "137Ba", "quadrupole_coupling_size_MHz": 41.5, "highest_NQR_line_MHz": 20.9}, "Ba2": {"Vzz_1e21_V_per_m2": -11.8, "asymmetry": 0.18, "isotope": "137Ba", "quadrupole_coupling_size_MHz": 67.2, "highest_NQR_line_MHz": 33.8}, "Ba3": {"Vzz_1e21_V_per_m2": -6.02, "asymmetry": 0.71, "isotope": "137Ba", "quadrupole_coupling_size_MHz": 34.3, "highest_NQR_line_MHz": 18.5}, "Ir": {"Vzz_1e21_V_per_m2": 5.99, "asymmetry": 0.07, "Vzz_axis": "at 50° to its shortest bond (to Ba)", "isotope": "191Ir", "quadrupole_coupling_size_MHz": 118, "highest_NQR_line_MHz": 59.1}, "F": {"Vzz_1e21_V_per_m2": 0.35, "asymmetry": 0.02}}}, "structure": {"cell": {"a": 15.262, "b": 9.471, "c": 7.358, "beta": 91.4}, "sites": [["Ba", "4i", 0.1525, 0, 0.279], ["Ba", "4i", 0.3452, 0, 0.7202], ["Ba", "8j", 0.0953, 0.2179, 0.7792], ["Ir", "2a", 0, 0, 0], ["F", "4i", 0.1815, 0, 0.644]], "relaxed_in": "r²SCAN+rVV10", "starting_structure": "a calculated one from the Alexandria database"}, "ground_state": {"method": "r²SCAN+rVV10", "program": "dft", "energy_above_hull_meV_per_atom": 54, "magnetic_order": "ferromagnetic", "kind_of_order_is_decided_in_this_method": false}, "notes_on_the_results": {"notes": ["The gradient at Ir is less sure than the known error says.", "At Ba1, Ba2, Ba3 and F, a coarser mesh of k-points may change the gradient by up to a quarter, or by 0.04 × 10²¹ V/m² where it is small."]}, "run_times": {"this_property": ["r²SCAN+rVV10 single point with electric field gradients (11 atoms, 360 k-points, spin-polarised): 3.0 min on 16 vCPUs (Intel Xeon).", "r²SCAN+rVV10 single point with electric field gradients on a coarser k-mesh as a check (11 atoms, 192 k-points, spin-polarised): 2.8 min on 16 vCPUs (Intel Xeon).", "Together these used 93 vCPU-minutes."]}}